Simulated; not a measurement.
{"material": "amorphous Y₀.₉Ti₀.₁O₁.₅₅ on GaN", "family": "amorphous insulators on GaN and silicon carbide", "design": {"channel": "GaN", "host": "Y", "guest": "Ti", "share": 0.1, "nitrogen": 0}, "what": "one periodic stack of amorphous Y₀.₉Ti₀.₁O₁.₅₅ and GaN(0001), with two interfaces", "formula": "Ga120Ti4Y36H18N120O71", "method": "Quenched from the melt with the learned potential PET-MAD, and partly relaxed in r²SCAN with the channel's inner planes held. The barriers use this stack's line-up, HSE06 edges for the channel, and dielectric-dependent PBE0 edges for the vibrating glass. The channel is two mirrored halves, whose backs are capped with hydrogen and face each other across a gap.", "check_against_measurements": {"summary": "Barriers for holes were compared with 18 photoemission values from three groups, mostly of simple oxides on GaN. A change of insulator within one group's values was 0.63 eV off, against 1.03 eV for predicting no change, but among the metal oxides alone it was hardly better than predicting no change. Barriers for electrons failed the same check (1.6 eV off, no better than no change), and oxynitrides, the interface's own dipole and the other properties are unchecked.", "properties": {"barrier for holes": {"bar": "missed, with an error in a change of 0.63 eV, where 0.5 was allowed and predicting no change gives 1.03", "least_change_taken_as_resolved": "0.65 eV"}}, "failed": {"barrier for electrons": "an error in a change of 1.63 eV, against a bar of 0.50 and 1.60 for predicting no change"}}, "known_limit": "Against 12 measured cases on GaN and SiC, ten of this method's conduction edges were within about 0.8 eV, as often high as low. MgO's was about 3 eV too low, and that of an oxide of Al and Ti 1.5 eV too high. So a change in the barrier for electrons between insulators was no better than predicting none.", "caveats": ["By our own rule, a cell is partly crystallised if its cations' strongest Bragg peak is over half a perfect crystal's. Glassy ones have 0.15 to 0.4 of it, and some lie between.", "The hybrid's gaps of these glasses can miss those of real films by about 2 eV either way. Silica's is 9.9 eV against a measured 8.9 (Afanas'ev and Stesmans, 2000), and MgO's barriers on GaN are 2.3 eV for holes and 0.1 for electrons, against a measured 1.2 and 2.8 (Supardan and colleagues, 2019)."], "quench_ps": 13.8, "partly_crystallised": false, "strongest_bragg_peak_of_the_cations": 0.31, "barriers_ev": {"electrons": 2.055, "holes": 0.534}, "r2scan_gap_at_one_k_point_ev": 2.116, "largest_force_left_ev_angstrom": 0.097, "structure_from_learned_potential": {"lattice_angstrom": [[9.567, 5.524, 0.0], [-9.567, 5.524, 0.0], [0.0, 0.0, 46.844]], "sites_fractional": [["Ga", 0.007, 0.5023, 0.5966], ["Ga", 0.1692, 0.835, 0.5903], ["Ga", 0.0108, 0.005, 0.6025], ["Ga", 0.1637, 0.3287, 0.5995], ["Ga", 0.337, 0.673, 0.5994], ["Ga", 0.3403, 0.1681, 0.6018], ["Ga", 0.4872, 0.4993, 0.5997], ["Ga", 0.6683, 0.8358, 0.6008], ["Ga", 0.5084, 0.0017, 0.6003], ["Ga", 0.672, 0.345, 0.6001], ["Ga", 0.8287, 0.6689, 0.6], ["Ga", 0.8341, 0.1679, 0.5921], ["N", 0.1716, 0.6707, 0.5832], ["N", 0.34, 0.0013, 0.5853], ["N", 0.1733, 0.1661, 0.5863], ["N", 0.3228, 0.5001, 0.5847], ["N", 0.5057, 0.8367, 0.5849], ["N", 0.501, 0.3362, 0.5862], ["N", 0.6621, 0.6665, 0.5859], ["N", 0.8413, 0.0021, 0.5867], ["N", 0.6697, 0.1748, 0.5852], ["N", 0.8392, 0.5075, 0.5854], ["N", 1.0, 0.8356, 0.586], ["N", 0.0008, 0.3323, 0.5836], ["Ga", 0.1681, 0.6658, 0.5419], ["Ga", 0.3367, 0.0029, 0.543], ["Ga", 0.1679, 0.1665, 0.5444], ["Ga", 0.3321, 0.5, 0.5436], ["Ga", 0.5008, 0.8335, 0.5438], ["Ga", 0.4999, 0.3339, 0.5444], ["Ga", 0.6651, 0.6661, 0.5442], ["Ga", 0.8342, 0.9982, 0.5436], ["Ga", 0.6655, 0.168, 0.5431], ["Ga", 0.8334, 0.5008, 0.5437], ["Ga", 0.9976, 0.8334, 0.5431], ["Ga", 0.0018, 0.3341, 0.5422], ["N", 0.0, 0.5, 0.5299], ["N", 0.1667, 0.8333, 0.5299], ["N", 0.0, 0.0, 0.5299], ["N", 0.1667, 0.3333, 0.5299], ["N", 0.3333, 0.6667, 0.5299], ["N", 0.3333, 0.1667, 0.5299], ["N", 0.5, 0.5, 0.5299], ["N", 0.6667, 0.8333, 0.5299], ["N", 0.5, 0.0, 0.5299], ["N", 0.6667, 0.3333, 0.5299], ["N", 0.8333, 0.6667, 0.5299], ["N", 0.8333, 0.1667, 0.5299], ["Ga", 0.0, 0.5, 0.4881], ["Ga", 0.1667, 0.8333, 0.4881], ["Ga", 0.0, 0.0, 0.4881], ["Ga", 0.1667, 0.3333, 0.4881], ["Ga", 0.3333, 0.6667, 0.4881], ["Ga", 0.3333, 0.1667, 0.4881], ["Ga", 0.5, 0.5, 0.4881], ["Ga", 0.6667, 0.8333, 0.4881], ["Ga", 0.5, 0.0, 0.4881], ["Ga", 0.6667, 0.3333, 0.4881], ["Ga", 0.8333, 0.6667, 0.4881], ["Ga", 0.8333, 0.1667, 0.4881], ["N", 0.1667, 0.6667, 0.4744], ["N", 0.3333, 1.0, 0.4744], ["N", 0.1667, 0.1667, 0.4744], ["N", 0.3333, 0.5, 0.4744], ["N", 0.5, 0.8333, 0.4744], ["N", 0.5, 0.3333, 0.4744], ["N", 0.6667, 0.6667, 0.4744], ["N", 0.8333, 1.0, 0.4744], ["N", 0.6667, 0.1667, 0.4744], ["N", 0.8333, 0.5, 0.4744], ["N", 0.0, 0.8333, 0.4744], ["N", 1.0, 0.3333, 0.4744], ["Ga", 0.1667, 0.6667, 0.4326], ["Ga", 0.3333, 1.0, 0.4326], ["Ga", 0.1667, 0.1667, 0.4326], ["Ga", 0.3333, 0.5, 0.4326], ["Ga", 0.5, 0.8333, 0.4326], ["Ga", 0.5, 0.3333, 0.4326], ["Ga", 0.6667, 0.6667, 0.4326], ["Ga", 0.8333, 1.0, 0.4326], ["Ga", 0.6667, 0.1667, 0.4326], ["Ga", 0.8333, 0.5, 0.4326], ["Ga", 0.0, 0.8333, 0.4326], ["Ga", 1.0, 0.3333, 0.4326], ["N", 0.0, 0.5, 0.419], ["N", 0.1667, 0.8333, 0.419], ["N", 0.0, 0.0, 0.419], ["N", 0.1667, 0.3333, 0.419], ["N", 0.3333, 0.6667, 0.419], ["N", 0.3333, 0.1667, 0.419], ["N", 0.5, 0.5, 0.419], ["N", 0.6667, 0.8333, 0.419], ["N", 0.5, 0.0, 0.419], ["N", 0.6667, 0.3333, 0.419], ["N", 0.8333, 0.6667, 0.419], ["N", 0.8333, 0.1667, 0.419], ["Ga", 0.0, 0.5, 0.3772], ["Ga", 0.1667, 0.8333, 0.3772], ["Ga", 0.0, 0.0, 0.3772], ["Ga", 0.1667, 0.3333, 0.3772], ["Ga", 0.3333, 0.6667, 0.3772], ["Ga", 0.3333, 0.1667, 0.3772], ["Ga", 0.5, 0.5, 0.3772], ["Ga", 0.6667, 0.8333, 0.3772], ["Ga", 0.5, 0.0, 0.3772], ["Ga", 0.6667, 0.3333, 0.3772], ["Ga", 0.8333, 0.6667, 0.3772], ["Ga", 0.8333, 0.1667, 0.3772], ["N", 0.1667, 0.6667, 0.3635], ["N", 0.3333, 1.0, 0.3635], ["N", 0.1667, 0.1667, 0.3635], ["N", 0.3333, 0.5, 0.3635], ["N", 0.5, 0.8333, 0.3635], ["N", 0.5, 0.3333, 0.3635], ["N", 0.6667, 0.6667, 0.3635], ["N", 0.8333, 1.0, 0.3635], ["N", 0.6667, 0.1667, 0.3635], ["N", 0.8333, 0.5, 0.3635], ["N", 0.0, 0.8333, 0.3635], ["N", 1.0, 0.3333, 0.3635], ["H", 0.3333, 1.0, 0.3417], ["H", 0.1667, 0.1667, 0.3417], ["H", 0.3333, 0.5, 0.3417], ["H", 0.5, 0.8333, 0.3417], ["H", 0.6667, 0.6667, 0.3417], ["H", 0.6667, 0.1667, 0.3417], ["H", 0.8333, 0.5, 0.3417], ["H", 0.0, 0.8333, 0.3417], ["H", 1.0, 0.3333, 0.3417], ["Ga", 0.0042, 0.4983, 0.0028], ["Ga", 0.1679, 0.8238, 0.9981], ["Ga", 0.0113, 0.0009, 0.9988], ["Ga", 0.1729, 0.3351, 0.996], ["Ga", 0.3339, 0.6642, 0.0022], ["Ga", 0.3341, 0.1619, 0.999], ["Ga", 0.503, 0.4948, 0.9995], ["Ga", 0.6698, 0.8325, 0.0012], ["Ga", 0.5013, 0.9978, 0.0076], ["Ga", 0.6696, 0.334, 0.0009], ["Ga", 0.8351, 0.6664, 1.0], ["Ga", 0.8387, 0.1609, 0.0], ["N", 0.1683, 0.664, 0.0151], ["N", 0.3319, 0.994, 0.0136], ["N", 0.1715, 0.169, 0.013], ["N", 0.3376, 0.4981, 0.0136], ["N", 0.5029, 0.8324, 0.0151], ["N", 0.5014, 0.328, 0.0135], ["N", 0.6666, 0.6637, 0.0141], ["N", 0.8403, 0.9974, 0.0134], ["N", 0.6706, 0.1653, 0.0136], ["N", 0.836, 0.4999, 0.0143], ["N", 0.0057, 0.8314, 0.0131], ["N", 0.0042, 0.3292, 0.0135], ["Ga", 0.1669, 0.6671, 0.0561], ["Ga", 0.3308, 0.9992, 0.0559], ["Ga", 0.1669, 0.1677, 0.0546], ["Ga", 0.3333, 0.4983, 0.055], ["Ga", 0.5004, 0.8316, 0.0568], ["Ga", 0.4997, 0.3328, 0.0552], ["Ga", 0.6664, 0.6656, 0.0554], ["Ga", 0.8351, 0.9998, 0.0552], ["Ga", 0.6691, 0.1684, 0.0562], ["Ga", 0.8339, 0.5009, 0.0557], ["Ga", 0.0008, 0.8333, 0.0548], ["Ga", 0.0019, 0.3326, 0.0551], ["N", 0.0, 0.5, 0.0691], ["N", 0.1667, 0.8333, 0.0691], ["N", 0.0, 0.0, 0.0691], ["N", 0.1667, 0.3333, 0.0691], ["N", 0.3333, 0.6667, 0.0691], ["N", 0.3333, 0.1667, 0.0691], ["N", 0.5, 0.5, 0.0691], ["N", 0.6667, 0.8333, 0.0691], ["N", 0.5, 0.0, 0.0691], ["N", 0.6667, 0.3333, 0.0691], ["N", 0.8333, 0.6667, 0.0691], ["N", 0.8333, 0.1667, 0.0691], ["Ga", 0.0, 0.5, 0.1109], ["Ga", 0.1667, 0.8333, 0.1109], ["Ga", 0.0, 0.0, 0.1109], ["Ga", 0.1667, 0.3333, 0.1109], ["Ga", 0.3333, 0.6667, 0.1109], ["Ga", 0.3333, 0.1667, 0.1109], ["Ga", 0.5, 0.5, 0.1109], ["Ga", 0.6667, 0.8333, 0.1109], ["Ga", 0.5, 0.0, 0.1109], ["Ga", 0.6667, 0.3333, 0.1109], ["Ga", 0.8333, 0.6667, 0.1109], ["Ga", 0.8333, 0.1667, 0.1109], ["N", 0.1667, 0.6667, 0.1246], ["N", 0.3333, 1.0, 0.1246], ["N", 0.1667, 0.1667, 0.1246], ["N", 0.3333, 0.5, 0.1246], ["N", 0.5, 0.8333, 0.1246], ["N", 0.5, 0.3333, 0.1246], ["N", 0.6667, 0.6667, 0.1246], ["N", 0.8333, 1.0, 0.1246], ["N", 0.6667, 0.1667, 0.1246], ["N", 0.8333, 0.5, 0.1246], ["N", 0.0, 0.8333, 0.1246], ["N", 1.0, 0.3333, 0.1246], ["Ga", 0.1667, 0.6667, 0.1663], ["Ga", 0.3333, 1.0, 0.1663], ["Ga", 0.1667, 0.1667, 0.1663], ["Ga", 0.3333, 0.5, 0.1663], ["Ga", 0.5, 0.8333, 0.1663], ["Ga", 0.5, 0.3333, 0.1663], ["Ga", 0.6667, 0.6667, 0.1663], ["Ga", 0.8333, 1.0, 0.1663], ["Ga", 0.6667, 0.1667, 0.1663], ["Ga", 0.8333, 0.5, 0.1663], ["Ga", 0.0, 0.8333, 0.1663], ["Ga", 1.0, 0.3333, 0.1663], ["N", 0.0, 0.5, 0.18], ["N", 0.1667, 0.8333, 0.18], ["N", 0.0, 0.0, 0.18], ["N", 0.1667, 0.3333, 0.18], ["N", 0.3333, 0.6667, 0.18], ["N", 0.3333, 0.1667, 0.18], ["N", 0.5, 0.5, 0.18], ["N", 0.6667, 0.8333, 0.18], ["N", 0.5, 0.0, 0.18], ["N", 0.6667, 0.3333, 0.18], ["N", 0.8333, 0.6667, 0.18], ["N", 0.8333, 0.1667, 0.18], ["Ga", 0.0, 0.5, 0.2218], ["Ga", 0.1667, 0.8333, 0.2218], ["Ga", 0.0, 0.0, 0.2218], ["Ga", 0.1667, 0.3333, 0.2218], ["Ga", 0.3333, 0.6667, 0.2218], ["Ga", 0.3333, 0.1667, 0.2218], ["Ga", 0.5, 0.5, 0.2218], ["Ga", 0.6667, 0.8333, 0.2218], ["Ga", 0.5, 0.0, 0.2218], ["Ga", 0.6667, 0.3333, 0.2218], ["Ga", 0.8333, 0.6667, 0.2218], ["Ga", 0.8333, 0.1667, 0.2218], ["N", 0.1667, 0.6667, 0.2354], ["N", 0.3333, 1.0, 0.2354], ["N", 0.1667, 0.1667, 0.2354], ["N", 0.3333, 0.5, 0.2354], ["N", 0.5, 0.8333, 0.2354], ["N", 0.5, 0.3333, 0.2354], ["N", 0.6667, 0.6667, 0.2354], ["N", 0.8333, 1.0, 0.2354], ["N", 0.6667, 0.1667, 0.2354], ["N", 0.8333, 0.5, 0.2354], ["N", 0.0, 0.8333, 0.2354], ["N", 1.0, 0.3333, 0.2354], ["H", 0.3333, 1.0, 0.2572], ["H", 0.1667, 0.1667, 0.2572], ["H", 0.3333, 0.5, 0.2572], ["H", 0.5, 0.8333, 0.2572], ["H", 0.6667, 0.6667, 0.2572], ["H", 0.6667, 0.1667, 0.2572], ["H", 0.8333, 0.5, 0.2572], ["H", 0.0, 0.8333, 0.2572], ["H", 1.0, 0.3333, 0.2572], ["Y", 0.3349, 0.2979, 0.9337], ["Y", 0.0645, 0.1887, 0.7757], ["O", 0.5217, 0.2216, 0.7529], ["O", 0.686, 0.8557, 0.6394], ["Y", 0.7207, 0.5141, 0.9274], ["O", 0.0739, 0.7454, 0.6813], ["O", 0.7454, 0.0378, 0.8168], ["O", 0.9663, 0.2414, 0.8632], ["Y", 0.8379, 0.8518, 0.9379], ["Y", 0.1231, 0.9519, 0.7431], ["Y", 0.4954, 0.659, 0.9414], ["O", 0.1826, 0.3873, 0.7468], ["Y", 0.5039, 0.6752, 0.7295], ["Ti", 0.7454, 0.4975, 0.8266], ["Y", 0.827, 0.8454, 0.6686], ["O", 0.7903, 0.5064, 0.8685], ["O", 0.3372, 0.906, 0.8321], ["O", 0.2732, 0.6035, 0.8301], ["Y", 0.5008, 0.8331, 0.668], ["O", 0.163, 0.0696, 0.6977], ["O", 0.2464, 0.1735, 0.7601], ["O", 0.6616, 0.8396, 0.9623], ["O", 0.9366, 0.9661, 0.7664], ["O", 0.2795, 0.1192, 0.901], ["Y", 0.3201, 0.2949, 0.7195], ["O", 0.8581, 0.3932, 0.9133], ["O", 0.9571, 0.7328, 0.7405], ["O", 0.3382, 0.3735, 0.8668], ["O", 0.4932, 0.3218, 0.6915], ["O", 0.7603, 0.3301, 0.8232], ["O", 0.9078, 0.6558, 0.8222], ["O", 0.9673, 0.8038, 0.9108], ["Y", 0.8942, 0.2642, 0.7125], ["O", 0.688, 0.3756, 0.6392], ["O", 0.6693, 0.7468, 0.7793], ["O", 0.1118, 0.589, 0.7714], ["O", 0.4336, 0.4862, 0.6368], ["O", 0.5294, 0.3941, 0.905], ["O", 0.3668, 0.6306, 0.9035], ["Y", 0.4618, 0.3317, 0.7836], ["O", 0.1089, 0.2791, 0.6371], ["Y", 0.9829, 0.7235, 0.8704], ["Y", 0.8923, 0.3881, 0.7814], ["Y", 0.8675, 0.7372, 0.7799], ["O", 0.3465, 0.6536, 0.6978], ["O", 0.169, 0.7295, 0.8914], ["O", 0.3292, 0.4283, 0.799], ["Y", 0.7209, 0.9652, 0.7705], ["O", 0.5913, 0.521, 0.8323], ["O", 0.0292, 0.9939, 0.9597], ["Y", 0.1696, 0.9526, 0.9317], ["Y", 0.8084, 0.3066, 0.8692], ["O", 0.7203, 0.4835, 0.7845], ["O", 0.266, 0.867, 0.741], ["Y", 0.1785, 0.3688, 0.84], ["O", 0.046, 0.5078, 0.6337], ["O", 0.9139, 0.0869, 0.6834], ["O", 0.5124, 0.9732, 0.7803], ["Y", 0.5526, 0.1831, 0.665], ["Y", 0.9006, 0.0393, 0.8443], ["Ti", 0.8515, 0.3324, 0.9487], ["Y", 0.0776, 0.6376, 0.7236], ["O", 0.6677, 0.6814, 0.9119], ["O", 0.0615, 0.3653, 0.7999], ["O", 0.6079, 0.908, 0.7286], ["O", 0.1791, 0.8009, 0.9592], ["O", 0.4111, 0.9776, 0.6871], ["O", 0.5532, 0.0196, 0.6377], ["Y", 0.4413, 0.2376, 0.8712], ["O", 0.0223, 0.4645, 0.6902], ["O", 0.7719, 0.5485, 0.6927], ["O", 0.8337, 0.1698, 0.9604], ["O", 0.8189, 0.6766, 0.6393], ["O", 0.3845, 0.6714, 0.7718], ["Y", 0.5626, 0.0858, 0.8214], ["O", 0.6249, 0.7086, 0.6885], ["O", 0.8196, 0.6726, 0.9614], ["O", 0.6825, 0.2127, 0.7036], ["Y", 0.3485, 0.7538, 0.8632], ["O", 0.1259, 0.8825, 0.7889], ["Y", 0.208, 0.5028, 0.6635], ["O", 0.7034, 0.3495, 0.9615], ["Y", 0.5005, 0.6487, 0.8101], ["O", 0.5097, 0.4828, 0.9597], ["O", 0.3381, 0.6785, 0.9636], ["O", 0.5466, 0.7548, 0.8519], ["Y", 0.4956, 0.0282, 0.7326], ["O", 0.0065, 0.4878, 0.9628], ["Y", 0.2182, 0.9515, 0.6684], ["Y", 0.5245, 0.5738, 0.876], ["O", 0.5922, 0.1527, 0.8681], ["O", 0.0062, 0.9126, 0.8517], ["Y", 0.1794, 0.6318, 0.9326], ["O", 0.4215, 0.1913, 0.8223], ["O", 0.3425, 0.7019, 0.6378], ["O", 0.187, 0.3211, 0.6895], ["O", 0.0358, 0.9928, 0.6424], ["Ti", 0.085, 0.1609, 0.6685], ["Y", 0.193, 0.0124, 0.8244], ["Y", 0.5962, 0.5131, 0.6653], ["O", 0.881, 0.4321, 0.7379], ["Ti", 0.22, 0.4977, 0.7771], ["O", 0.0967, 0.1501, 0.8209], ["Y", 0.2833, 0.8057, 0.7859], ["Y", 0.6734, 0.4074, 0.7276], ["O", 0.2012, 0.3521, 0.9576], ["Y", 0.9138, 0.5516, 0.6613], ["O", 0.8701, 0.1916, 0.7582], ["O", 0.3305, 0.1396, 0.9605], ["O", 0.3498, 0.1307, 0.6394], ["O", 0.4986, 0.4702, 0.7419]]}, "structure_after_r2scan": {"lattice_angstrom": [[9.567, 5.524, 0.0], [-9.567, 5.524, 0.0], [0.0, 0.0, 46.844]], "sites_fractional": [["Ga", 0.0033, 0.5031, 0.5968], ["Ga", 0.1679, 0.8346, 0.5909], ["Ga", 0.0068, 0.0052, 0.6024], ["Ga", 0.1623, 0.3301, 0.5998], ["Ga", 0.3347, 0.672, 0.5998], ["Ga", 0.336, 0.1667, 0.6017], ["Ga", 0.4857, 0.497, 0.5992], ["Ga", 0.6641, 0.8344, 0.6011], ["Ga", 0.5057, 0.0015, 0.6009], ["Ga", 0.6681, 0.3426, 0.6004], ["Ga", 0.8235, 0.668, 0.6001], ["Ga", 0.8339, 0.1687, 0.5932], ["N", 0.1695, 0.67, 0.5834], ["N", 0.338, 0.0012, 0.5852], ["N", 0.1698, 0.1665, 0.5864], ["N", 0.3215, 0.5003, 0.5847], ["N", 0.5027, 0.8366, 0.5852], ["N", 0.4981, 0.3337, 0.5859], ["N", 0.6587, 0.6662, 0.5856], ["N", 0.8377, 0.0013, 0.5868], ["N", 0.6684, 0.1736, 0.5856], ["N", 0.8348, 0.5069, 0.5856], ["N", 0.9977, 0.8351, 0.5865], ["N", 0.9991, 0.334, 0.5838], ["Ga", 0.168, 0.6658, 0.5423], ["Ga", 0.3365, 0.0027, 0.5433], ["Ga", 0.1677, 0.1668, 0.5446], ["Ga", 0.3316, 0.5001, 0.5438], ["Ga", 0.5004, 0.8336, 0.5442], ["Ga", 0.4995, 0.3335, 0.5444], ["Ga", 0.6646, 0.6662, 0.5442], ["Ga", 0.8337, 0.9983, 0.5439], ["Ga", 0.6655, 0.168, 0.5435], ["Ga", 0.8327, 0.5008, 0.544], ["Ga", 0.9973, 0.8333, 0.5435], ["Ga", 0.0014, 0.3342, 0.5426], ["N", 0.0, 0.5, 0.5299], ["N", 0.1667, 0.8333, 0.5299], ["N", 0.0, 0.0, 0.5299], ["N", 0.1667, 0.3333, 0.5299], ["N", 0.3333, 0.6667, 0.5299], ["N", 0.3333, 0.1667, 0.5299], ["N", 0.5, 0.5, 0.5299], ["N", 0.6667, 0.8333, 0.5299], ["N", 0.5, 0.0, 0.5299], ["N", 0.6667, 0.3333, 0.5299], ["N", 0.8333, 0.6667, 0.5299], ["N", 0.8333, 0.1667, 0.5299], ["Ga", 0.0, 0.5, 0.4881], ["Ga", 0.1667, 0.8333, 0.4881], ["Ga", 0.0, 0.0, 0.4881], ["Ga", 0.1667, 0.3333, 0.4881], ["Ga", 0.3333, 0.6667, 0.4881], ["Ga", 0.3333, 0.1667, 0.4881], ["Ga", 0.5, 0.5, 0.4881], ["Ga", 0.6667, 0.8333, 0.4881], ["Ga", 0.5, 0.0, 0.4881], ["Ga", 0.6667, 0.3333, 0.4881], ["Ga", 0.8333, 0.6667, 0.4881], ["Ga", 0.8333, 0.1667, 0.4881], ["N", 0.1667, 0.6667, 0.4744], ["N", 0.3333, 1.0, 0.4744], ["N", 0.1667, 0.1667, 0.4744], ["N", 0.3333, 0.5, 0.4744], ["N", 0.5, 0.8333, 0.4744], ["N", 0.5, 0.3333, 0.4744], ["N", 0.6667, 0.6667, 0.4744], ["N", 0.8333, 1.0, 0.4744], ["N", 0.6667, 0.1667, 0.4744], ["N", 0.8333, 0.5, 0.4744], ["N", 0.0, 0.8333, 0.4744], ["N", 1.0, 0.3333, 0.4744], ["Ga", 0.1667, 0.6667, 0.4326], ["Ga", 0.3333, 1.0, 0.4326], ["Ga", 0.1667, 0.1667, 0.4326], ["Ga", 0.3333, 0.5, 0.4326], ["Ga", 0.5, 0.8333, 0.4326], ["Ga", 0.5, 0.3333, 0.4326], ["Ga", 0.6667, 0.6667, 0.4326], ["Ga", 0.8333, 1.0, 0.4326], ["Ga", 0.6667, 0.1667, 0.4326], ["Ga", 0.8333, 0.5, 0.4326], ["Ga", 0.0, 0.8333, 0.4326], ["Ga", 1.0, 0.3333, 0.4326], ["N", 0.0, 0.5, 0.419], ["N", 0.1667, 0.8333, 0.419], ["N", 0.0, 0.0, 0.419], ["N", 0.1667, 0.3333, 0.419], ["N", 0.3333, 0.6667, 0.419], ["N", 0.3333, 0.1667, 0.419], ["N", 0.5, 0.5, 0.419], ["N", 0.6667, 0.8333, 0.419], ["N", 0.5, 0.0, 0.419], ["N", 0.6667, 0.3333, 0.419], ["N", 0.8333, 0.6667, 0.419], ["N", 0.8333, 0.1667, 0.419], ["Ga", 0.0, 0.5, 0.3772], ["Ga", 0.1667, 0.8333, 0.3772], ["Ga", 0.0, 0.0, 0.3772], ["Ga", 0.1667, 0.3333, 0.3772], ["Ga", 0.3333, 0.6667, 0.3772], ["Ga", 0.3333, 0.1667, 0.3772], ["Ga", 0.5, 0.5, 0.3772], ["Ga", 0.6667, 0.8333, 0.3772], ["Ga", 0.5, 0.0, 0.3772], ["Ga", 0.6667, 0.3333, 0.3772], ["Ga", 0.8333, 0.6667, 0.3772], ["Ga", 0.8333, 0.1667, 0.3772], ["N", 0.1667, 0.6667, 0.3635], ["N", 0.3333, 1.0, 0.3635], ["N", 0.1667, 0.1667, 0.3635], ["N", 0.3333, 0.5, 0.3635], ["N", 0.5, 0.8333, 0.3635], ["N", 0.5, 0.3333, 0.3635], ["N", 0.6667, 0.6667, 0.3635], ["N", 0.8333, 1.0, 0.3635], ["N", 0.6667, 0.1667, 0.3635], ["N", 0.8333, 0.5, 0.3635], ["N", 0.0, 0.8333, 0.3635], ["N", 1.0, 0.3333, 0.3635], ["H", 0.3333, 1.0, 0.3417], ["H", 0.1667, 0.1667, 0.3417], ["H", 0.3333, 0.5, 0.3417], ["H", 0.5, 0.8333, 0.3417], ["H", 0.6667, 0.6667, 0.3417], ["H", 0.6667, 0.1667, 0.3417], ["H", 0.8333, 0.5, 0.3417], ["H", 0.0, 0.8333, 0.3417], ["H", 1.0, 0.3333, 0.3417], ["Ga", 1.0, 0.4981, 0.002], ["Ga", 0.1639, 0.8247, 0.9978], ["Ga", 0.0072, 0.0013, 0.9982], ["Ga", 0.17, 0.3373, 0.9965], ["Ga", 0.33, 0.6657, 0.0021], ["Ga", 0.3303, 0.1609, 0.9984], ["Ga", 0.5002, 0.4949, 0.9995], ["Ga", 0.6648, 0.8316, 0.0011], ["Ga", 0.4991, 0.9981, 0.0071], ["Ga", 0.6656, 0.3341, 0.0014], ["Ga", 0.8321, 0.6672, 0.9987], ["Ga", 0.8354, 0.1622, 0.9994], ["N", 0.1636, 0.6638, 0.0149], ["N", 0.3295, 0.9941, 0.0133], ["N", 0.1685, 0.1694, 0.0127], ["N", 0.3359, 0.5004, 0.0136], ["N", 0.4995, 0.8326, 0.0153], ["N", 0.4971, 0.3273, 0.0135], ["N", 0.6646, 0.6638, 0.0139], ["N", 0.8364, 0.998, 0.0129], ["N", 0.6681, 0.166, 0.0137], ["N", 0.8331, 0.5009, 0.014], ["N", 0.002, 0.832, 0.0128], ["N", 0.0007, 0.3301, 0.0133], ["Ga", 0.166, 0.6669, 0.0559], ["Ga", 0.3304, 0.9992, 0.0556], ["Ga", 0.1664, 0.1676, 0.0543], ["Ga", 0.3333, 0.4988, 0.0549], ["Ga", 0.5001, 0.8318, 0.0567], ["Ga", 0.4989, 0.3326, 0.0552], ["Ga", 0.6664, 0.6656, 0.0552], ["Ga", 0.8348, 0.0, 0.0548], ["Ga", 0.6688, 0.1683, 0.0561], ["Ga", 0.8338, 0.5015, 0.0554], ["Ga", 0.0, 0.8332, 0.0544], ["Ga", 0.0014, 0.3328, 0.0549], ["N", 0.0, 0.5, 0.0691], ["N", 0.1667, 0.8333, 0.0691], ["N", 0.0, 0.0, 0.0691], ["N", 0.1667, 0.3333, 0.0691], ["N", 0.3333, 0.6667, 0.0691], ["N", 0.3333, 0.1667, 0.0691], ["N", 0.5, 0.5, 0.0691], ["N", 0.6667, 0.8333, 0.0691], ["N", 0.5, 0.0, 0.0691], ["N", 0.6667, 0.3333, 0.0691], ["N", 0.8333, 0.6667, 0.0691], ["N", 0.8333, 0.1667, 0.0691], ["Ga", 0.0, 0.5, 0.1109], ["Ga", 0.1667, 0.8333, 0.1109], ["Ga", 0.0, 0.0, 0.1109], ["Ga", 0.1667, 0.3333, 0.1109], ["Ga", 0.3333, 0.6667, 0.1109], ["Ga", 0.3333, 0.1667, 0.1109], ["Ga", 0.5, 0.5, 0.1109], ["Ga", 0.6667, 0.8333, 0.1109], ["Ga", 0.5, 0.0, 0.1109], ["Ga", 0.6667, 0.3333, 0.1109], ["Ga", 0.8333, 0.6667, 0.1109], ["Ga", 0.8333, 0.1667, 0.1109], ["N", 0.1667, 0.6667, 0.1246], ["N", 0.3333, 1.0, 0.1246], ["N", 0.1667, 0.1667, 0.1246], ["N", 0.3333, 0.5, 0.1246], ["N", 0.5, 0.8333, 0.1246], ["N", 0.5, 0.3333, 0.1246], ["N", 0.6667, 0.6667, 0.1246], ["N", 0.8333, 1.0, 0.1246], ["N", 0.6667, 0.1667, 0.1246], ["N", 0.8333, 0.5, 0.1246], ["N", 0.0, 0.8333, 0.1246], ["N", 1.0, 0.3333, 0.1246], ["Ga", 0.1667, 0.6667, 0.1663], ["Ga", 0.3333, 1.0, 0.1663], ["Ga", 0.1667, 0.1667, 0.1663], ["Ga", 0.3333, 0.5, 0.1663], ["Ga", 0.5, 0.8333, 0.1663], ["Ga", 0.5, 0.3333, 0.1663], ["Ga", 0.6667, 0.6667, 0.1663], ["Ga", 0.8333, 1.0, 0.1663], ["Ga", 0.6667, 0.1667, 0.1663], ["Ga", 0.8333, 0.5, 0.1663], ["Ga", 0.0, 0.8333, 0.1663], ["Ga", 1.0, 0.3333, 0.1663], ["N", 0.0, 0.5, 0.18], ["N", 0.1667, 0.8333, 0.18], ["N", 0.0, 0.0, 0.18], ["N", 0.1667, 0.3333, 0.18], ["N", 0.3333, 0.6667, 0.18], ["N", 0.3333, 0.1667, 0.18], ["N", 0.5, 0.5, 0.18], ["N", 0.6667, 0.8333, 0.18], ["N", 0.5, 0.0, 0.18], ["N", 0.6667, 0.3333, 0.18], ["N", 0.8333, 0.6667, 0.18], ["N", 0.8333, 0.1667, 0.18], ["Ga", 0.0, 0.5, 0.2218], ["Ga", 0.1667, 0.8333, 0.2218], ["Ga", 0.0, 0.0, 0.2218], ["Ga", 0.1667, 0.3333, 0.2218], ["Ga", 0.3333, 0.6667, 0.2218], ["Ga", 0.3333, 0.1667, 0.2218], ["Ga", 0.5, 0.5, 0.2218], ["Ga", 0.6667, 0.8333, 0.2218], ["Ga", 0.5, 0.0, 0.2218], ["Ga", 0.6667, 0.3333, 0.2218], ["Ga", 0.8333, 0.6667, 0.2218], ["Ga", 0.8333, 0.1667, 0.2218], ["N", 0.1667, 0.6667, 0.2354], ["N", 0.3333, 1.0, 0.2354], ["N", 0.1667, 0.1667, 0.2354], ["N", 0.3333, 0.5, 0.2354], ["N", 0.5, 0.8333, 0.2354], ["N", 0.5, 0.3333, 0.2354], ["N", 0.6667, 0.6667, 0.2354], ["N", 0.8333, 1.0, 0.2354], ["N", 0.6667, 0.1667, 0.2354], ["N", 0.8333, 0.5, 0.2354], ["N", 0.0, 0.8333, 0.2354], ["N", 1.0, 0.3333, 0.2354], ["H", 0.3333, 1.0, 0.2572], ["H", 0.1667, 0.1667, 0.2572], ["H", 0.3333, 0.5, 0.2572], ["H", 0.5, 0.8333, 0.2572], ["H", 0.6667, 0.6667, 0.2572], ["H", 0.6667, 0.1667, 0.2572], ["H", 0.8333, 0.5, 0.2572], ["H", 0.0, 0.8333, 0.2572], ["H", 1.0, 0.3333, 0.2572], ["Y", 0.3126, 0.2912, 0.9342], ["Y", 0.0348, 0.1918, 0.7767], ["O", 0.4946, 0.216, 0.7555], ["O", 0.6736, 0.8504, 0.6397], ["Y", 0.6892, 0.5047, 0.9281], ["O", 0.0375, 0.7517, 0.6815], ["O", 0.7157, 0.0441, 0.8169], ["O", 0.9351, 0.2445, 0.8632], ["Y", 0.8222, 0.8519, 0.9376], ["Y", 0.09, 0.9545, 0.7438], ["Y", 0.4752, 0.6513, 0.9416], ["O", 0.1429, 0.3811, 0.7459], ["Y", 0.4906, 0.679, 0.731], ["Ti", 0.7151, 0.4977, 0.826], ["Y", 0.8191, 0.8443, 0.6689], ["O", 0.7601, 0.5075, 0.8686], ["O", 0.3007, 0.9062, 0.832], ["O", 0.2441, 0.6095, 0.8305], ["Y", 0.4919, 0.833, 0.669], ["O", 0.1366, 0.0723, 0.698], ["O", 0.2165, 0.1761, 0.7603], ["O", 0.6441, 0.831, 0.9625], ["O", 0.9061, 0.9691, 0.7681], ["O", 0.2521, 0.1226, 0.9001], ["Y", 0.2898, 0.2963, 0.7196], ["O", 0.8305, 0.3899, 0.9127], ["O", 0.9172, 0.738, 0.7412], ["O", 0.3169, 0.3847, 0.8646], ["O", 0.4651, 0.3171, 0.6922], ["O", 0.722, 0.3271, 0.823], ["O", 0.8858, 0.6449, 0.8214], ["O", 0.9538, 0.8285, 0.9075], ["Y", 0.8701, 0.268, 0.7139], ["O", 0.6766, 0.3694, 0.6394], ["O", 0.6345, 0.747, 0.7783], ["O", 0.078, 0.589, 0.7709], ["O", 0.4274, 0.4735, 0.6356], ["O", 0.4976, 0.3955, 0.9047], ["O", 0.3468, 0.6372, 0.904], ["Y", 0.4309, 0.3329, 0.7839], ["O", 0.0947, 0.2828, 0.6366], ["Y", 0.9545, 0.7239, 0.8694], ["Y", 0.8618, 0.39, 0.7825], ["Y", 0.837, 0.7419, 0.7817], ["O", 0.3407, 0.6497, 0.697], ["O", 0.1463, 0.739, 0.8928], ["O", 0.296, 0.4301, 0.798], ["Y", 0.6916, 0.969, 0.7711], ["O", 0.5676, 0.5329, 0.8315], ["O", 0.0165, 0.9937, 0.959], ["Y", 0.153, 0.9481, 0.9298], ["Y", 0.7737, 0.3042, 0.8686], ["O", 0.6884, 0.4856, 0.7847], ["O", 0.2285, 0.8649, 0.7405], ["Y", 0.1481, 0.3738, 0.84], ["O", 0.0334, 0.5165, 0.6343], ["O", 0.8907, 0.0887, 0.6824], ["O", 0.4767, 0.9636, 0.7807], ["Y", 0.5332, 0.1809, 0.6656], ["Y", 0.8686, 0.041, 0.8442], ["Ti", 0.8366, 0.3327, 0.9479], ["Y", 0.031, 0.6387, 0.7243], ["O", 0.6486, 0.68, 0.912], ["O", 0.0327, 0.3698, 0.8001], ["O", 0.581, 0.9093, 0.729], ["O", 0.1636, 0.8015, 0.9589], ["O", 0.3892, 0.9731, 0.687], ["O", 0.5446, 0.0209, 0.6385], ["Y", 0.4111, 0.243, 0.8701], ["O", 0.0004, 0.4715, 0.6914], ["O", 0.7498, 0.5357, 0.6935], ["O", 0.8238, 0.1716, 0.9599], ["O", 0.8016, 0.6735, 0.6392], ["O", 0.3508, 0.669, 0.7705], ["Y", 0.5273, 0.0875, 0.8204], ["O", 0.6179, 0.7146, 0.6899], ["O", 0.8119, 0.6716, 0.9601], ["O", 0.6548, 0.2087, 0.7053], ["Y", 0.3228, 0.7612, 0.8633], ["O", 0.0932, 0.8821, 0.7887], ["Y", 0.1862, 0.507, 0.6649], ["O", 0.6893, 0.3473, 0.9619], ["Y", 0.4659, 0.6504, 0.8097], ["O", 0.5007, 0.4793, 0.9598], ["O", 0.3277, 0.6846, 0.9639], ["O", 0.5175, 0.7595, 0.8514], ["Y", 0.4636, 0.0224, 0.7329], ["O", 0.9938, 0.4862, 0.962], ["Y", 0.1976, 0.9539, 0.6698], ["Y", 0.503, 0.581, 0.8754], ["O", 0.5572, 0.1517, 0.8675], ["O", 0.9606, 0.9008, 0.8476], ["Y", 0.1674, 0.6358, 0.9325], ["O", 0.3881, 0.1926, 0.8221], ["O", 0.3348, 0.6974, 0.6381], ["O", 0.1602, 0.3224, 0.6893], ["O", 0.0218, 0.9955, 0.6424], ["Ti", 0.0624, 0.1628, 0.6682], ["Y", 0.1599, 0.0126, 0.8241], ["Y", 0.576, 0.5152, 0.6677], ["O", 0.8496, 0.4306, 0.7388], ["Ti", 0.1872, 0.4977, 0.7754], ["O", 0.0677, 0.1545, 0.8218], ["Y", 0.2474, 0.8021, 0.786], ["Y", 0.6404, 0.398, 0.7286], ["O", 0.1955, 0.3629, 0.9582], ["Y", 0.8899, 0.5473, 0.661], ["O", 0.8399, 0.1932, 0.7591], ["O", 0.319, 0.1361, 0.9599], ["O", 0.3336, 0.1221, 0.6391], ["O", 0.4711, 0.4669, 0.742]]}, "definitions": "The barrier for holes is the channel's valence edge less the insulator's, and that for electrons is the insulator's conduction edge less the channel's. By our own rule, the glass's valence edge passes over one filled level for every 20 anions, which in oxides usually puts it 0.2 to 0.7 eV under the highest, and with nitrogen can put it further. Its conduction edge passes over up to as many empty levels that are spread over fewer than ten atoms.", "run_times": ["r²SCAN and HSE06 on the channel's crystal (4 atoms): 11 s on 16 vCPUs (Intel Xeon).", "melt, quench and vibrations of the glass with PET-MAD, 6 runs (102 atoms): 833 to 969 s each on 4 vCPUs (Intel Xeon).", "r²SCAN relaxation of the glass in the DFT code, 6 runs (102 atoms): 126 to 508 s each on 16 vCPUs (AMD EPYC, Intel Xeon).", "levels of the glass in the DFT code, once with HSE06 and twice with dielectric-dependent PBE0, 6 runs (102 atoms): 222 to 388 s each on 16 vCPUs (AMD EPYC, Intel Xeon).", "melt and quench of the insulator on the channel with PET-MAD, 10 runs (279 atoms): 524 to 1,206 s each on 16 vCPUs (AMD EPYC, Intel Xeon).", "r²SCAN relaxation of the stack in the DFT code, 10 runs (369 atoms): 256 to 1,077 s each on 16 vCPUs (AMD EPYC, Intel Xeon)."]}